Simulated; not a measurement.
{"film": "amorphous Ga–Zn oxide (Ga:Zn = 5:1)", "defect": "an oxygen vacancy", "method": "Plane-wave PAW DFT in VASP 6.6.1, with the potentials In_d, Ga_d_GW, Zn, O and H, at 450 eV, in a periodic amorphous cell of about 72 metal atoms, made self-consistent at the one k-point (¼, ¼, ¼). Each run begins with a rough one in PBEsol, which in a charged cell gives a BRMIX warning, as it starts from neutral atoms. Every run is a single point at a structure that r²SCAN relaxed in our DFT code, in a cell that a learned potential had quenched. A defect's structure is a minimum from a search about one site. It needn't be the lowest there, nor its charge the stable one. The cell has one defect for about 100 O, and a uniform background cancels any charge. Its O are matched to the perfect film's by the least movement, which also names any vacant site, and a distance from the defect is from the nearest of that site and its H. r²SCAN and LAK are meta-GGAs, and HSE06 is a screened hybrid. A quadrupole coupling, as NMR sees it, is C_Q = eQV_zz/h, where V_zz is the largest principal value in size of the electric field gradient at the nucleus, with the atoms at rest and no spin. η is that tensor's asymmetry, from 0 to 1, and near 1 the sign of C_Q means little. Q is 2.85783 for ²H, −25.58 for ¹⁷O, 772 for ¹¹⁵In, 107 for ⁷¹Ga and 122 for ⁶⁷Zn, in mb (Pyykkö, Mol. Phys. 116, 1328, 2018), the last good to 8%. The cores are frozen, so their polarisation is left out. The atoms described are any H, any hydroxyl's O, the nearest metal to any H on metal and, where electrons are trapped, the nearby metal or pair of metals whose spheres gain most s electrons in r²SCAN. Beside an H, those must also match the metals that hold the electrons in our DFT code. If that leaves no O or no metal, the most changed one is added, which is that within 4 Å whose 1s level the defect moves most, up or down. In, Ga and Zn count as bonded to O within 2.65, 2.35 and 2.5 Å, and to H within 2.45, 2.2 and 2.25, and H to O within 1.3.", "film's_making": "The film is modelled by 8 cubic, periodic and stoichiometric cells of 174 atoms, with no surface and no hydrogen of their own. A learned potential cooled each from a melt, at 10 K/ps from 1,900 to 700 K, at no pressure. r²SCAN relaxed the cells to zero pressure, though a cube keeps a shear stress of about 1 GPa, and aged them: it put a vacancy (neutral, and +2) or a proton at each O, or a hydride beside each metal atom, relaxed, undid that and relaxed again, and kept any form that was over 0.04 eV lower with no O–O or metal–metal bond. A wider search can still find lower ones. A sputtered or ALD film isn't made so, and its structure may differ.", "known_errors": "Against PySCF's r²SCAN with all electrons in 11 small molecules, the gradients at In, Ga and Zn were on average 10 to 12% too small with the usual potentials, and 2 to 4% with semicore ones, which free the next s and p shells. With either they were about 4% too small at O, and 3% too large at H. In four cells of amorphous InGaZnO₄, semicore potentials raised In's by 10%, Ga's by 9% and Zn's by 4%. No value here is corrected for that. In five defects' cells with the usual potentials, a cutoff of 600 eV or four k-points moved an element's in r²SCAN by under 1% on average. No larger cell was tried, and no second code has repeated a film.", "lab_check": "Against seven measured couplings of Zn, Ga and O in crystalline oxides and hydroxides, r²SCAN's median miss was 20%, which misses our bar of 15%, LAK's 20% and HSE06's 18%. r²SCAN's were 20 to 26% too small at three Ga, 43% at the one Zn, and up to 17% too large at three O. With semicore potentials, which we tried afterwards, its median miss was 18%. We found none at In or H, or in a film.", "series": "Quadrupole couplings: oxygen vacancies in amorphous Ga–Zn oxide (Ga:Zn = 5:1)", "cell": {"name": "cell 7, site 171", "atoms_with_no_defect": "Ga60 Zn12 O102", "side_Å": 12.86, "film's_density_g/cm³": 5.2}, "charge": "+2", "metals_about_the_vacant_site_in_the_perfect_film": "Ga2Zn", "atoms_within_4_Å_of_the_defect_or_described_below,_by_their_numbers_in_this_cell,_xyz_in_Å": "the vacant site: 0.00 0.00 0.00; O 97: 0.54 0.55 -1.43; Ga 52: 0.31 -1.35 -1.17; O 145: -1.52 -1.70 -0.44; Zn 65: -1.61 -0.61 1.72; Ga 24: 1.97 1.44 -0.54; O 83: 2.56 -0.13 0.30; O 95: 0.94 -2.84 -0.35; Ga 5: -0.52 0.68 -3.06; O 112: -0.40 2.29 2.24; O 142: -0.84 -2.25 2.17; O 148: -0.15 -1.37 -2.95; O 111: -2.96 0.65 1.50; O 158: -2.33 0.22 -2.52; O 116: 1.73 3.04 0.28; Ga 34: -2.94 -1.19 -1.55; Ga 44: -1.43 -3.25 0.72; Zn 62: 2.97 -0.41 2.23; O 96: -1.25 0.44 3.51; Ga 35: 0.42 1.31 3.62", "nuclei": [{"nucleus": "¹⁷O of atom 97", "is": "the most changed O within 4 Å", "neighbours_(and_how_many_O_each_metal_has)": "Ga at 1.91 Å (4 O), Ga at 1.92 Å (4 O), Ga at 1.95 Å (5 O)", "from_the_defect_Å": 1.63, "in_the_perfect_film": "Ga at 1.89 Å (4 O), Ga at 1.92 Å (5 O), Ga at 1.94 Å (5 O)", "moved_from_there_Å": 1.23, "in_the_perfect_film_in_r²SCAN": {"C_Q_MHz": 6.94, "η": 0.12}, "C_Q_MHz": {"r²SCAN": 5.97, "LAK": 5.6, "HSE06": 6.17}, "η": {"r²SCAN": 0.07, "LAK": 0.1, "HSE06": 0.06}}, {"nucleus": "⁶⁷Zn of atom 65", "is": "the most changed metal within 4 Å", "neighbours": "O at 1.86, 1.87, 2.11 and 2.42 Å; nearest metal Ga at 2.81 Å", "from_the_defect_Å": 2.44, "in_the_perfect_film": "O at 1.93, 1.96, 1.99 and 2.09 Å; nearest metal Ga at 2.84 Å", "moved_from_there_Å": 0.61, "in_the_perfect_film_in_r²SCAN": {"C_Q_MHz": 23.1, "η": 0.39}, "C_Q_MHz": {"r²SCAN": -45.8, "LAK": -45.9, "HSE06": -48.1}, "η": {"r²SCAN": 0.84, "LAK": 0.87, "HSE06": 0.79}}], "other_atoms_within_4_Å": {"columns": "the atom (and its neighbours), its distance from the defect in Å, C_Q in MHz in the perfect film in r²SCAN, the same here in r²SCAN, LAK and HSE06, and η here in r²SCAN", "rows": ["Ga 52 (4 O) 1.81 18.1 -27.5 -27.7 -28.9 0.51", "O 145 (Ga3Zn, was Ga3) 2.32 5.08 3.58 3.36 3.75 0.36", "Ga 24 (4 O) 2.50 -15.1 -22.1 -22.1 -23.1 0.14", "O 83 (Ga2Zn) 2.58 5.45 4.47 4.23 4.62 0.48", "O 95 (Ga2Zn) 3.01 6.02 -5.72 -5.46 -5.91 0.83", "Ga 5 (5 O) 3.18 7.7 15.0 14.9 15.5 0.54", "O 112 (Ga3) 3.23 3.09 4.02 3.67 4.23 0.15", "O 142 (Ga2Zn) 3.24 -5.11 4.62 4.30 4.80 0.27", "O 148 (Ga3) 3.26 6.32 5.31 4.91 5.49 0.40", "O 111 (Ga3Zn) 3.38 3.00 -3.15 -2.93 -3.27 0.65", "O 158 (Ga3) 3.44 4.94 4.77 4.39 5.00 0.46", "O 116 (Ga2Zn) 3.51 -5.48 -5.76 -5.49 -5.97 0.10", "Ga 34 (4 O) 3.53 14.7 11.3 11.2 11.7 0.89", "Ga 44 (4 O) 3.62 17.5 23.9 24.1 24.6 0.57", "Zn 62 (4 O) 3.74 15.6 14.8 14.9 15.0 0.44", "O 96 (Ga3Zn) 3.76 -2.27 1.94 1.82 2.07 0.98", "Ga 35 (4 O, was 5 O) 3.87 -17.5 -24.9 -25.0 -25.9 0.97"]}, "run_times": ["r²SCAN ground state, with core levels and field gradients, in VASP, 2 runs (173 to 174 atoms): 525 to 826 s each on 16 vCPUs (AMD EPYC).", "LAK ground state, with core levels and field gradients, in VASP (173 atoms): 747 s on 16 vCPUs (AMD EPYC).", "HSE06 ground state, with core levels and field gradients, in VASP (173 atoms): 3,249 s on 16 vCPUs (Intel Xeon)."]}